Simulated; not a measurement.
{"formula": "W2FePt", "space_group": "P4/mmm", "property": "orbital make-up of the electronic states", "method": {"name": "r²SCAN, with Löwdin's projections of the states", "program": "our DFT code", "known_error": "In our tests on 61 crystals, our DFT code and VASP agreed within 0.05 eV on a centre and 1 point on a share nine times in ten, but another choice of orbitals often changes a share by 10 to 60% of itself, and typically moves a centre by 0.1 eV, or by 0.3 for an early metal's d and 0.7 for a metal's p."}, "notes": ["Our DFT code projects the states on free atoms' orbitals, made orthogonal by Löwdin's method, and our own script averages over energy, so counts and shares are approximate.", "A shell's centre is the mean energy of the middle 80% of its filled states, over all its element's atoms, and its marks are the means around their 10% and 90% points. Its count includes its share of the bonds, so a formally empty shell has one too.", "Energies are from the Fermi level, and states are counted down to −12 eV, or −17 for W 5d. A shell may have gaps between its marks, so its centre is a mean and needn't be a level. Weight in a distant band can pull a mark far out, and the centre too.", "Densities of states are of both spins, and are converged to about 5%, except beside narrow peaks and in dips. Those at the Fermi level are averaged over about 0.1 eV, so beside a steep edge they take in its tail.", "The rest of the states lies in shells that aren't named, such as most elements' outer s, or in no orbital, as between the atoms. Most metals' empty p shells aren't projected on, so their neighbours' counts and shares take in part of that weight.", "These states are calculated without spin–orbit coupling, which would split Pt 5d and W 5d.", "The remaining notes are on the crystal's structure and ground state.", "r²SCAN puts the magnetic metals Cr, Fe and Co too low in energy beside many of their compounds, so one that has been made can seem unstable, most of all where that element is among its competing phases.", "r²SCAN can give a metal moments that are too large, or that the real one lacks, and can choose the wrong order."], "caution": "The crystal's structure or ground state is in some doubt; see the notes after the results.", "values": {"filled_shells": {"W 5d": {"electrons_per_atom": 5.0, "centre_eV": -3.13, "lower_mark_eV": -6.1, "upper_mark_eV": -0.8}, "Fe 3d": {"electrons_per_atom": 6.7, "centre_eV": -2.8, "lower_mark_eV": -5.2, "upper_mark_eV": -0.9}, "Pt 5d": {"electrons_per_atom": 8.8, "centre_eV": -4.63, "lower_mark_eV": -6.3, "upper_mark_eV": -1.9}}, "states_at_the_fermi_level_per_eV_per_atom": 0.47, "mean_states_per_eV_per_atom_in_ranges_from_the_fermi_level": {"−1.5 to 0 eV": 0.81, "−0.3 to 0 eV": 0.48, "0 to 0.3 eV": 0.6, "0 to 1.5 eV": 0.79}, "shares_at_the_fermi_level_percent": {"W 5d": 57, "Fe 3d": 19, "Pt 5d": 13, "the rest": 11}, "states_at_the_fermi_level_per_eV_per_atom_of_its_element": {"W 5d": 0.54, "Fe 3d": 0.36, "Pt 5d": 0.25}}, "structure": {"cell": {"a": 3.775, "c": 4.087}, "sites": [["W", "2e", 0, 0.5, 0.5], ["Fe", "1a", 0, 0, 0], ["Pt", "1c", 0.5, 0.5, 0]], "relaxed_in": "r²SCAN", "starting_structure": "a calculated one from the Alexandria database"}, "ground_state": {"method": "r²SCAN", "program": "our DFT code", "energy_above_hull_meV_per_atom": 190, "magnetic_order": "antiferromagnetic"}, "notes_on_the_results": {"notes": ["Within 1.5 eV of the Fermi level the density of states, per eV and atom and averaged over about 0.1 eV, is highest (1.23) at +0.55 eV. Within 1.5 eV of the Fermi level it is lowest (0.47) at −0.05 eV.", "The remaining notes are on the crystal's structure and ground state.", "Against the structure on which the magnetic orders were first compared, the lowest one's relaxation strains the crystal by up to 2.5%."]}, "run_times": {"this_property": ["Our DFT code, r²SCAN single point with density of states (8 atoms, 500 k-points, 2,312-point k-mesh for the density of states, spin-polarised): 24 s on 16 vCPUs (AMD EPYC)."]}}